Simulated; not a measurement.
{"formula": "CsLaCdTe3", "space_group": "Cmcm", "property": "large polarons", "method": {"name": "r²SCAN+rVV10, by Fröhlich's model and Feynman's solution of it, from the band masses, the Born charges and the vibrations at Γ, with the response to a field in r²SCAN", "program": "dft", "known_error": "In our tests on six simple semiconductors and halides, the electrons' coupling lay within 20% of the value that follows from measurements in five (listed by Devreese, arXiv:cond-mat/0004497) and was half of it in CuCl (whose measured phonon we took from memory), and holes, edges of d or f bands and compounds of Pb, Bi or Po weren't tested."}, "notes": ["Spin–orbit coupling is left out. Where an edge is made of the levels of Te, other than s levels, it can change that carrier's mass severalfold, and the other values change with the mass.", "Masses are in electron masses, at the polar phonons' energy from each band edge, and α is the Fröhlich coupling. The model leaves out short-range forces, which can trap a carrier whatever its α.", "Here k is in the reciprocal vectors of the cell that is given.", "The remaining notes are on the crystal's structure and ground state.", "The gap in r²SCAN+rVV10 is typically 20 to 30% too narrow, by our tests.", "With spin–orbit coupling a gap in r²SCAN+rVV10 is usually too narrow, so it needn't be nearer the real one than the gap without."], "caution": "Some of these results are doubtful; see the notes after them.", "structure": {"cell": {"a": 4.661, "b": 16.607, "c": 12.196}, "sites": [["Cs", "4c", 0, 0.2535, 0.25], ["La", "4a", 0, 0, 0], ["Cd", "4c", 0, 0.5397, 0.25], ["Te", "4c", 0, 0.9351, 0.25], ["Te", "8f", 0, 0.3706, 0.5549]], "relaxed_in": "r²SCAN+rVV10", "starting_structure": "a measured one from the Crystallography Open Database"}, "values": {"electron_frohlich_coupling": null, "electron_polaron_binding_meV": null, "electron_polaron_mass_m_e": null, "hole_frohlich_coupling": 1.93, "hole_polaron_binding_meV": 32, "hole_polaron_mass_m_e": 0.91, "mean_longitudinal_polar_phonon_meV": 17}, "ground_state": {"method": "r²SCAN+rVV10", "program": "dft", "energy_above_hull_meV_per_atom": 0, "magnetic_order": "none"}, "notes_on_the_results": {"notes": ["ε∞ is 5.85 and ε₀ is 10.8, and 1/ε∞ − 1/ε₀, as a mean over directions, is 0.0771. The longitudinal polar modes that screen most lie between 9 and 21 meV.", "Electrons, at the zone-boundary point k = (0, 1, 0): the conductivity mass is 0.67, and α uses ⟨√m⟩² = 0.76. Summed over the polar modes, α is 1.96, and with a mean phonon of 16 meV the length √(ħ/2mω) is 17.5 Å. The polaron is bound by 32.9 meV, and its mass is 1.0. With the band's anisotropy, the coupling is taken to add to the polaron's mass as α = 2.25 would in a round band. By direction and band, the masses run from about 0.35 to 1.3 or more, so one mass stands for them only roughly. None of these numbers for the electrons counts as a value, since in r²SCAN+rVV10 another valley at Γ, or a flat stretch of the band, lies within 0.05 eV of their edge, and the model leaves that out.", "Holes, at Γ: the conductivity mass is 0.52, and α uses ⟨√m⟩² = 0.73. Summed over the polar modes, α is 1.93, and with a mean phonon of 16 meV the length √(ħ/2mω) is 17.9 Å. The polaron is bound by 32.2 meV, and its mass is 0.91. With the band's anisotropy, the coupling is taken to add to the polaron's mass as α = 2.78 would in a round band. By direction and band, the masses run from about 0.20 to 2.2 or more, so one mass stands for them only roughly."]}, "run_times": {"this_property": ["r²SCAN+rVV10 finite-difference Γ-point phonons with their ground state (12 atoms, 48 k-points): 80 s on 16 vCPUs (AMD EPYC).", "r²SCAN DFPT permittivity and Born charges with their ground state (12 atoms, 48 k-points, further k-points of its own for the field's response): 75 s on 16 vCPUs (AMD EPYC).", "r²SCAN+rVV10 single point with band energies, 2 runs (12 atoms, 24 k-points, bands at 56 k-points): 11 to 16 s each on 16 vCPUs (AMD EPYC).", "r²SCAN+rVV10 single point with band energies, 2 runs (12 atoms, 24 k-points, bands at 4 k-points): 13 to 15 s each on 4 vCPUs (AMD EPYC).", "Together these used 50 vCPU-minutes."]}}